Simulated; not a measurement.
{"formula": "LiAsTeO6", "space_group": "P-31c", "property": "Bader charges", "method": {"name": "r²SCAN, with Bader's analysis of the density", "program": "our DFT code", "known_error": "In our tests on over 100 crystals, our DFT code's and VASP's mean charges of an element differed by 0.01 e in the median, and by about 0.3 e at most, in perchlorates, where our DFT code's match a calculation with all the electrons."}, "notes": ["A Bader charge is not an oxidation state: in a salt it's usually smaller, and in an alloy it also counts how the atoms share the space.", "Our own script averages the atoms' charges, and gives any maximum of the density on a bond between two like atoms of a non-metal or metalloid to those atoms.", "The values leave out spin–orbit coupling.", "The remaining notes are on the crystal's structure and ground state.", "The gap in r²SCAN is typically 20 to 30% too narrow, by our tests."], "values": {"mean_charges_e": {"Li": 0.93, "As": 2.86, "Te": 3.41, "O": -1.2}, "mean_basin_volumes_Å3": {"Li": 3.6, "As": 5.9, "Te": 8.6, "O": 13.7}}, "structure": {"cell": {"a": 4.957, "c": 9.433}, "sites": [["Li", "2b", 0, 0, 0], ["As", "2c", "1/3", "2/3", 0.25], ["Te", "2d", "2/3", "1/3", 0.25], ["O", "12i", 0.0137, 0.3744, 0.1395]], "relaxed_in": "r²SCAN", "starting_structure": "a calculated one from the Alexandria database"}, "ground_state": {"method": "r²SCAN", "program": "our DFT code", "energy_above_hull_meV_per_atom": 0, "magnetic_order": "none"}, "run_times": {"this_property": ["Our DFT code, r²SCAN single point with Bader charges (18 atoms, 256 k-points): 19 s on 4 vCPUs (AMD EPYC)."]}}